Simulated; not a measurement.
{"formula": "C14H32CaN10O16", "space_group": "P-1", "property": "orbital make-up of the electronic states", "method": {"name": "r²SCAN+rVV10, with Löwdin's projections of the states", "program": "our DFT code", "known_error": "In our tests on 61 crystals, our DFT code and VASP agreed within 0.05 eV on a centre and 1 point on a share nine times in ten, but another choice of orbitals often changes a share by 10 to 60% of itself, and typically moves a centre by 0.1 eV, or by 0.3 for an early metal's d and 0.7 for a metal's p."}, "notes": ["Our DFT code projects the states on free atoms' orbitals, made orthogonal by Löwdin's method, and our own script averages over energy, so counts and shares are approximate.", "A shell's centre is the mean energy of the middle 80% of its filled states, over all its element's atoms, and its marks are the means around their 10% and 90% points. Its count includes its share of the bonds, so a formally empty shell has one too.", "Energies are from the valence-band top, and states are counted down to −12 eV. A shell may have gaps between its marks, so its centre is a mean and needn't be a level. Weight in a distant band can pull a mark far out, and the centre too.", "The shares of the highest filled and the lowest empty state are means over any states that are degenerate with them. Those within 0.3 eV can differ, since a flatter band nearby can outweigh that state.", "The rest of the states lies in shells that aren't named, such as most elements' outer s, or in no orbital, as between the atoms. Most metals' empty p shells aren't projected on, so their neighbours' counts and shares take in part of that weight.", "The empty d shell of Ca is projected on for the shares, and not for the counts.", "The d shell of Ca is wide enough to take in part of the neighbours' states, so its weight in the filled states can be too high."], "caution": "Some of these results are doubtful; see the notes after them.", "values": {"filled_shells": {"C 2p": {"electrons_per_atom": 2.3, "centre_eV": -6.35, "lower_mark_eV": -10.2, "upper_mark_eV": -2.7}, "O 2p": {"electrons_per_atom": 4.9, "centre_eV": -4.15, "lower_mark_eV": -8.1, "upper_mark_eV": -1.5}, "N 2p": {"electrons_per_atom": 3.4, "centre_eV": -5.28, "lower_mark_eV": -10.1, "upper_mark_eV": -1.1}, "H 1s": {"electrons_per_atom": 0.5, "centre_eV": -6.89, "lower_mark_eV": -9.6, "upper_mark_eV": -4.0}}, "shares_within_0.3_eV_of_the_valence_band_top_percent": {"O 2p": 52, "N 2p": 31, "C 2p": 4, "H 1s": 1, "the rest": 11}, "shares_within_0.3_eV_of_the_conduction_band_bottom_percent": {"N 2p": 47, "O 2p": 25, "C 2p": 25, "H 1s": 1, "the rest": 3}, "shares_of_the_highest_filled_state_percent": {"O 2p": 52, "N 2p": 32, "C 2p": 4, "H 1s": 1, "the rest": 11}, "shares_of_the_lowest_empty_state_percent": {"N 2p": 47, "O 2p": 25, "C 2p": 25, "H 1s": 1, "the rest": 3}}, "structure": {"cell": {"a": 7.463, "b": 7.496, "c": 12.379, "alpha": 95.01, "beta": 97.79, "gamma": 109.79}, "sites": [["Ca", "1a", 0, 0, 0], ["C", "2i", 0.1107, 0.0576, 0.3432], ["C", "2i", 0.3145, 0.7173, 0.4868], ["C", "2i", 0.3415, 0.9183, 0.8531], ["C", "2i", 0.3417, 0.2475, 0.5076], ["C", "2i", 0.4419, 0.0622, 0.7809], ["C", "2i", 0.4591, 0.6722, 0.4356], ["C", "2i", 0.4577, 0.1011, 0.3648], ["O", "2i", 0.0582, 0.786, 0.1189], ["O", "2i", 0.1753, 0.4239, 0.7549], ["O", "2i", 0.2104, 0.9502, 0.8951], ["O", "2i", 0.2065, 0.2729, 0.5454], ["O", "2i", 0.2569, 0.2577, 0.11], ["O", "2i", 0.2602, 0.4864, 0.2852], ["O", "2i", 0.2591, 0.6007, 0.0356], ["O", "2i", 0.3966, 0.7787, 0.8677], ["N", "2i", 0.1322, 0.6507, 0.4372], ["N", "2i", 0.3081, 0.1373, 0.4057], ["N", "2i", 0.3595, 0.8286, 0.5843], ["N", "2i", 0.4132, 0.9843, 0.2701], ["N", "2i", 0.4318, 0.5595, 0.3403], ["H", "2i", 0.0371, 0.2884, 0.8389], ["H", "2i", 0.019, 0.1072, 0.3895], ["H", "2i", 0.0307, 0.6861, 0.4717], ["H", "2i", 0.0593, 0.9019, 0.333], ["H", "2i", 0.0961, 0.5715, 0.3614], ["H", "2i", 0.1061, 0.1073, 0.2633], ["H", "2i", 0.1158, 0.6967, 0.0864], ["H", "2i", 0.2593, 0.552, 0.7898], ["H", "2i", 0.238, 0.3902, 0.6963], ["H", "2i", 0.2582, 0.3439, 0.1766], ["H", "2i", 0.2613, 0.4721, 0.0364], ["H", "2i", 0.2744, 0.9274, 0.2272], ["H", "2i", 0.3045, 0.6514, 0.9699], ["H", "2i", 0.3313, 0.0761, 0.7185], ["H", "2i", 0.3833, 0.2409, 0.1215], ["H", "2i", 0.5136, 0.2004, 0.8334]], "relaxed_in": "r²SCAN+rVV10", "starting_structure": "a measured one from the Crystallography Open Database"}, "ground_state": {"method": "r²SCAN+rVV10", "program": "our DFT code", "energy_above_hull_meV_per_atom": 170, "magnetic_order": "none"}, "notes_on_the_results": {"notes": ["What a shell has below the lowest energy that is counted, as in the 2s bands of N, O and F, is left out, so its count can be short. That limit may run through a band here, so the marks and centres of C 2p and N 2p may depend on it.", "The remaining notes are on the crystal's structure and ground state.", "In our tests on crystals of molecules, so narrow a gap in r²SCAN+rVV10 was typically 25 to 40% narrower than HSE06's, which may itself be too narrow."]}, "run_times": {"this_property": ["Our DFT code, r²SCAN+rVV10 single point with density of states, 2 runs (73 atoms, 48 k-points, 320-point k-mesh for the density of states): 1.9 to 4.7 min each on 16 vCPUs.", "Of these, the runs added for the analysis of the shells (methods run: r²SCAN+rVV10) used 76 vCPU-minutes.", "Of these, the runs added for the analysis of the band edges (methods run: r²SCAN+rVV10) used 30 vCPU-minutes.", "A calculation may also rest on runs that weren't added for it."]}}